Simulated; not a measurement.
{"formula": "SrScAu2", "space_group": "Fm-3m", "property": "optical response and colour of a metal", "method": {"name": "r²SCAN", "program": "dft", "known_error": "In our tests on 21 metals, its reflectance near 633 nm missed the measured one by 4 percentage points in the median, but by 19 to 28 in copper, TiN and AuAl₂, and in an earlier test by 38 in VN."}, "notes": ["The spectrum is that of independent particles, without local fields or spin–orbit coupling. The free electrons' damping isn't calculated, but taken as 0.1 eV. The transitions between bands are smeared by 0.1 eV, and their lifetimes, which would smooth peaks and dips, are left out.", "A reflectance is a flat surface's at normal incidence, and the colour is that of its mirror reflection in daylight. They and ε are means over polarisations. The film is free-standing and has that mean ε, and the sunlight is AM1.5G. The sphere is far smaller than the wavelength, and a value for a range is a mean over photon energy. The dip is the lowest clear local minimum from 390 to 750 nm, and its place is only rough.", "r²SCAN puts the filled d bands of Au too high, so any transitions from them begin too low, in a true metal by some tenths of an eV.", "The lowest plasmon is taken as the first energy at which ε₁ rises through zero with an ε₂ under 2, or under 5 if that zero is sharp. The strongest peak of energy loss can lie far higher. Over 8 eV ε₁ often grazes zero, so the plasmon can be many eV wide, and another zero could have counted. Its energy hasn't been tested against measurement."], "values": {"unscreened_plasma_energy_of_free_electrons_eV": 5.84, "lowest_plasmon_eV": 8.74, "interband_onset_eV": null, "reflectance_percent": {"450 nm": 43, "550 nm": 48, "633 nm": 53, "650 nm": 54}, "permittivity_at_633_nm": {"ε1": -4.1, "ε2": 10}, "dip_in_reflectance": {"wavelength_nm": 460, "reflectance_percent": 42}, "interband_ε2": {"0.5 eV": 22, "0.75 eV": 16, "1 eV": 8.9, "1.25 eV": 9.0, "1.5 eV": 11, "2 eV": 9.8, "3 eV": 7.6, "5 eV": 7.1}, "plasmonic_quality_−ε1/ε2_at_633_nm": 0.4, "colour_CIELAB": {"L*": 75, "a*": 3, "b*": 5, "C*": 6}, "sunlight_absorbed_by_an_opaque_piece_percent": 38, "daylight_through_a_10_nm_film_percent": 42, "absorption_of_a_small_sphere_in_water_um2_per_um3": {"400 to 700 nm": 29, "700 to 1350 nm": 8.6}, "mean_interband_ε2_from_800_to_2500_nm": 13}, "structure": {"cell": {"a": 7.177}, "sites": [["Sr", "4a", 0, 0, 0], ["Sc", "4b", 0.5, 0.5, 0.5], ["Au", "8c", 0.25, 0.25, 0.25]], "relaxed_in": "r²SCAN", "starting_structure": "a guess, made by putting other elements into a known structure and scaling its cell"}, "ground_state": {"method": "r²SCAN", "program": "dft", "energy_above_hull_meV_per_atom": 231, "magnetic_order": "none"}, "notes_on_the_results": {"notes": ["The mean ε₁ first rises through zero at 3.52 eV, but with an ε₂ of 6.0 that is too damped to count as a plasmon. The lowest zero that is sharp, or has little loss, is the plasmon at 8.74 eV.", "Up to 8 eV, the mean ε₂ of the transitions between bands has local peaks of 11 at 1.6 eV and 7.1 at 5.6 eV. It is already over 1 at 0.3 eV, the lowest energy that is looked at, so no onset is given. A clear window, in which it stays under 1 just above the plasmon, is looked for only where the plasmon lies under 5 eV.", "Between 0.5 and 5 eV, a small sphere of it in water absorbs with its most prominent peak at 3.83 eV, where its cross-section for each volume is 61 μm² per μm³ and ε is −0.65 + 5.0i. The sphere's plasmon needs ε₁ near −3.5 and a small ε₂."]}, "run_times": {"this_property": ["r²SCAN single point with independent-particle optics (4 atoms, 9×9×9 k-mesh, 68 bands, k·p interpolation between the k-points): 26 s on 4 vCPUs (AMD EPYC)."]}}